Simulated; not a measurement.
{"formula": "TlLa5Te4", "space_group": "I4/m", "property": "plasma frequency and Fermi velocity", "method": {"name": "r²SCAN+rVV10", "program": "The DFT code and BoltzTraP2 26.3.1", "known_error": "In our tests on 28 metals, its plasma frequencies missed the measured ones by 13% in the median and were mostly too high, most of all in the magnets Fe and FeSn, at 1.7 and 2.6 times the measured."}, "notes": ["BoltzTraP2 interpolated the bands from 94 irreducible k-points. The sums over the Fermi surface are at 300 K, without spin–orbit coupling. The plasma frequency is Drude's, unscreened. All electrons are taken to have one mean free path λ, which isn't calculated. Correlations that make electrons heavier are left out."], "values": {"plasma_frequency_eV": 2.88, "rms_fermi_velocity_1e5_m_per_s": 4.91, "resistivity_times_mean_free_path_1e-16_ohm_m2": 30.0, "lowest_plasma_frequency_eV": 2.7, "highest_plasma_frequency_eV": 3.22, "resistivity_times_mean_free_path_along_best_axis_1e-16_ohm_m2": 24.5, "resistivity_times_mean_free_path_along_worst_axis_1e-16_ohm_m2": 33.9}, "structure": {"cell": {"a": 10.266, "c": 6.476}, "sites": [["Tl", "2a", 0, 0, 0], ["La", "2b", 0, 0, 0.5], ["La", "8h", 0.099, 0.2953, 0], ["Te", "8h", 0.1985, 0.5983, 0]], "relaxed_in": "r²SCAN+rVV10", "starting_structure": "a calculated one from the Alexandria database"}, "ground_state": {"method": "r²SCAN+rVV10", "program": "dft", "energy_above_hull_meV_per_atom": 0, "magnetic_order": "none"}, "notes_on_the_results": {"notes": ["The plasma frequency is 2.70 eV in the ab plane and 3.22 along c, with a root mean square of 2.88. On their own k-mesh, these sums have 0.45 states per eV and atom at the Fermi level.", "The resistivity times λ is 33.9 × 10⁻¹⁶ Ω m² in the ab plane and 24.5 along c, with a harmonic mean of 30.0."]}, "run_times": {"this_property": ["r²SCAN+rVV10 single point with band energies, 3 runs (10 atoms, 160 k-points): from 14 s (bands at 320 k-points) to 17 s (bands at 42 k-points) on 16 vCPUs, summing to 47 s.", "BoltzTraP2, band interpolation and Boltzmann transport, 2 runs (10 atoms, 7 bands): 2 s (42 irreducible k-points) and 4 s (94 irreducible k-points) on 4 vCPUs (AMD EPYC).", "Together these used 13 vCPU-minutes."]}}